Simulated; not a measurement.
{"formula": "Ba3Bi2MgO9", "space_group": "P-3m1", "property": "pair of antisites", "of": {"defect": "two of Ba, Bi and Mg on each other's sites", "charge": 0}, "method": {"name": "r²SCAN supercell, relaxed in a fixed cell", "program": "dft", "known_error": "It wasn't checked against measurement; in our tests larger cells changed it by up to 0.52 eV, and may change it by more where the two atoms aren't neighbours or leave their sites."}, "notes": ["The values leave out spin–orbit coupling."], "caution": "The crystal's structure or ground state is in some doubt; see the notes after the results.", "structure": {"cell": {"a": 5.932, "c": 7.28}, "sites": [["Ba", "1a", 0, 0, 0], ["Ba", "2d", "1/3", "2/3", 0.3409], ["Bi", "2d", "1/3", "2/3", 0.8212], ["Mg", "1b", 0, 0, 0.5], ["O", "3e", 0.5, 0, 0], ["O", "6i", 0.1659, 0.8341, 0.6682]], "relaxed_in": "r²SCAN", "starting_structure": "a calculated one from the Alexandria database"}, "values": {"energy_to_exchange_two_nearby_atoms_eV": null}, "ground_state": {"method": "r²SCAN", "program": "dft", "energy_above_hull_meV_per_atom": 0, "magnetic_order": "none"}, "notes_on_the_results": {"notes": ["Its energy isn't settled. It seems to shift the Fermi level of so small a supercell, which can make its energy far too high. In a supercell of 60 atoms that repeats every 9.4 Å, the calculation gave 1.09 eV for the exchange of Bi–Mg (4.15 Å). A lone swap's energy in this crystal may be very different, so nothing here counts as a value. A learned potential (PET-OMat) gave DFT its first guess.", "The remaining notes are on the crystal's structure and ground state.", "The ground state's bands, in r²SCAN, touch or overlap only slightly, and that functional can close a real gap."]}, "run_times": {"this_property": ["The learned potential PET-OMat, relaxations of a supercell with an antisite pair (60 atoms, 7 defect positions): 53 s on 16 vCPUs (Intel Xeon).", "r²SCAN relaxation in a fixed cell, 2 runs (60 atoms, 24 k-points): 48 s (5 steps) and 49 s (6 steps) on 16 vCPUs (AMD EPYC).", "r²SCAN single point, 2 runs: 53 s (15 atoms, 600 k-points) and 82 s (60 atoms, 150 k-points) on 16 vCPUs (AMD EPYC).", "r²SCAN single point (15 atoms, 96 k-points): 25 s on 4 vCPUs (AMD EPYC).", "Together these used 78 vCPU-minutes.", "Its runs, timed or not, include those on the perfect crystal."]}}